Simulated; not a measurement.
{"material": "amorphous SiO₂/largely crystalline HfO₂ with an oxide layer of 75% W and 25% Ce", "family": "dipole layers between amorphous silica and largely crystalline hafnia", "design": {"dopant": "W", "codopant": "Ce", "share": 25}, "added_cations_1e14_per_cm2": {"Ce": 1.81, "W": 5.44}, "method": "Learned potentials made this structure. NEP89 quenched the two films, and PET-MAD relaxed them, and then, with every mass set to 25 u, melted the middle of the stack at 5000 K, held it at 3200 K for 4.5 ps, cooled it to 1400 K in 9 ps and then to 100 K, and relaxed it. r²SCAN at 500 eV (PAW, Γ point, dipole correction) then relaxed it for up to 12 steps, towards 0.12 eV/Å. Atoms tagged 0 stayed where the potentials put them, and those tagged 2 moved as one body. The undoped stacks' and crystalline oxides' values were calculated beforehand in the DFT code, with the same PAW files. A threshold shift is the vacuum step of a blank, which is the same stack with a layer of HfO₂, less this stack's.", "check_against_measurements": "This method missed its check: for six elements, differences between mean shifts were 0.32 V off, where 0.25 was allowed and predicting no change gives 0.44. That supports a large change's direction, and not its size. The other quantities are unchecked. No measured shift was compared for Ce. No measured shift was compared for W.", "limits": "There is no silicon channel, gate metal or fixed charge, and the layer was put at the interface by hand. The potentials have no explicit long-range electrostatics. PET-MAD's energies favour large dipoles more than r²SCAN's do, so it probably exaggerates differences between layers. The slab's free faces can set its gap. The melt's height is fixed by an assumed volume for each oxide, which the added thickness mostly repeats.", "note": "This is one small glass. Its step scatters from glass to glass by 0.6 to 1.2 V, depending on the layer, so only the mean of many is a prediction. A state's shares are as the DFT code divides it among the atoms, and another division would give other shares.", "zero_of_the_shifts": "The blank only adds HfO₂ to HfO₂, which should shift nothing, yet its vacuum step lies 0.26 ± 0.05 V from that of the stack with no layer, for an unknown cause. So the zero of these shifts is unsure by about that much, and those from the blank were mostly more negative than the measured ones.", "threshold_shift_of_all_cells_V": {"mean": -0.38, "standard_error": 0.066, "cells": 123, "mean_from_the_stack_with_no_layer": -0.108}, "r2SCAN": {"vacuum_step_hafnia_less_silica_eV": -0.74, "slab_gap_eV": 1.878, "highest_filled_state_shares": {"Si": 0.0, "O": 0.94, "Hf": 0.03, "W": 0.01, "Ce": 0.02}, "lowest_empty_state_shares": {"Si": 0.0, "O": 0.04, "Hf": 0.0, "W": 0.0, "Ce": 0.96}, "threshold_shift_V": -0.8, "largest_force_left_eV_per_angstrom": 0.086, "dopants": {"Ce": {"effective_coordination_number": 4.69, "oxygen_bond_angstrom": 2.203, "share_of_its_oxygens_on_Si": 0.0, "share_of_its_oxygens_on_Hf": 0.56}, "W": {"effective_coordination_number": 4.49, "oxygen_bond_angstrom": 1.834, "share_of_its_oxygens_on_Si": 0.08, "share_of_its_oxygens_on_Hf": 0.56}}, "Si_O_Si_bridges": 47, "oxygens_on_one_Si": 2, "O_O_bonds": 0}, "structure_from_the_learned_potentials": {"cell_angstrom": [10.5, 10.5, 31.0], "elements": "Si O Si O O O O Si Si Si O Si Si O O O O O Si O O O Si Si O O Si O O Si Si O Si O O O O O Si O O Si O O O O O Si Si O O O O Si Si O O O O O O Si Si O O O O Si O Si O O O Hf Hf O Hf Hf O Hf Hf O O O O O O O O O Hf Hf Hf O O O O O O O Hf Hf Hf Hf O O O O Hf O O O Hf O O Hf O O O O O Hf O O O O O Hf O O O O Hf O Hf Hf Hf Hf O O O O O Hf O O W O O O W O O O O O O O W O O Ce W Ce W O O O O O O W O O", "tags": "111110010000110110011101010101100001001110000101001011000001110010111011222111211211211111222111121211121212111112122212112122121112111112111221111111111111111111111111111111", "positions_angstrom": [[6.345, 6.838, 9.814], [2.809, 9.067, 13.26], [1.822, 4.299, 10.729], [3.318, 1.429, 12.274], [7.232, 0.254, 10.074], [4.228, 0.771, 6.18], [3.615, 0.023, 8.534], [10.264, 6.249, 10.275], [8.544, 1.323, 6.296], [1.654, 8.799, 6.8], [7.317, 7.693, 6.277], [6.32, 3.353, 6.332], [7.968, 5.422, 11.812], [7.188, 2.984, 10.26], [10.498, 6.438, 8.721], [6.6, 5.898, 11.113], [9.043, 5.246, 10.61], [3.289, 8.769, 6.631], [4.272, 9.977, 7.149], [6.738, 8.314, 10.314], [0.616, 0.714, 12.39], [8.504, 6.638, 12.805], [1.027, 1.058, 6.011], [5.854, 3.057, 9.337], [3.034, 5.487, 8.197], [4.679, 2.221, 10.071], [7.544, 6.204, 6.92], [9.981, 7.692, 10.933], [8.376, 9.32, 8.16], [4.695, 1.345, 11.443], [7.387, 2.582, 11.839], [3.107, 3.1, 7.306], [0.102, 6.146, 7.141], [7.594, 2.522, 5.747], [7.888, 10.376, 5.88], [8.6, 1.547, 12.12], [9.104, 5.886, 6.612], [1.35, 9.315, 8.342], [1.818, 1.516, 11.673], [9.727, 0.155, 10.182], [1.025, 5.652, 11.08], [2.081, 4.222, 7.841], [1.308, 1.248, 7.617], [0.946, 4.78, 6.834], [2.177, 1.953, 5.233], [1.463, 3.097, 11.71], [8.712, 1.345, 7.94], [6.39, 9.704, 11.027], [7.343, 9.203, 6.88], [6.665, 4.953, 6.339], [5.968, 1.915, 12.317], [1.139, 9.95, 5.753], [4.893, 10.292, 11.014], [4.06, 5.47, 9.438], [8.544, 0.18, 9.064], [5.803, 9.532, 7.272], [6.145, 2.661, 7.81], [0.892, 7.412, 6.492], [7.179, 6.339, 8.498], [7.735, 4.008, 12.569], [1.403, 3.774, 9.242], [9.65, 0.346, 11.819], [2.012, 0.276, 8.728], [4.918, 3.121, 5.495], [3.363, 4.802, 10.739], [10.025, 1.533, 5.651], [1.864, 0.913, 10.173], [9.591, 7.857, 12.495], [5.338, 4.556, 9.134], [3.613, 2.255, 6.006], [4.731, 6.927, 9.59], [6.63, 9.599, 12.651], [2.07, 9.642, 23.918], [9.076, 7.971, 25.048], [0.337, 5.534, 23.44], [3.331, 5.903, 17.69], [9.074, 2.603, 22.8], [1.308, 6.752, 17.389], [9.086, 4.544, 23.946], [3.882, 5.29, 19.553], [5.614, 7.96, 21.293], [7.327, 6.726, 25.176], [7.34, 3.602, 22.417], [7.305, 1.06, 22.64], [5.574, 1.578, 24.623], [7.414, 7.054, 17.857], [7.355, 9.049, 21.563], [0.14, 3.028, 19.378], [1.668, 2.964, 17.242], [5.599, 1.59, 20.901], [3.817, 0.243, 24.455], [7.318, 0.242, 24.467], [5.574, 7.979, 25.042], [3.892, 8.91, 21.686], [3.847, 3.611, 22.391], [2.12, 4.24, 20.098], [0.914, 2.846, 14.568], [3.829, 9.165, 25.758], [5.446, 7.15, 19.439], [9.077, 1.574, 24.639], [0.346, 0.292, 20.693], [5.74, 8.568, 17.773], [3.93, 0.272, 20.672], [3.837, 5.537, 23.439], [3.747, 6.285, 21.422], [2.076, 1.578, 24.621], [7.308, 6.415, 21.441], [2.065, 7.072, 23.242], [7.252, 5.7, 19.463], [3.772, 1.053, 22.615], [0.347, 8.948, 21.747], [5.593, 9.742, 19.875], [2.086, 2.641, 22.814], [5.587, 4.551, 23.936], [9.225, 7.016, 19.62], [0.316, 0.24, 24.466], [5.567, 7.071, 23.236], [3.826, 6.724, 25.179], [9.235, 9.66, 19.894], [0.322, 9.16, 25.767], [3.293, 6.349, 13.641], [7.318, 0.472, 20.6], [7.316, 9.164, 25.767], [0.236, 5.164, 17.975], [2.086, 4.548, 23.937], [0.327, 6.72, 25.185], [9.816, 7.216, 16.665], [7.342, 5.535, 23.438], [0.316, 3.671, 22.278], [2.119, 1.752, 20.808], [1.733, 6.794, 19.514], [5.576, 9.644, 23.906], [9.06, 8.43, 18.107], [0.303, 6.34, 21.588], [0.276, 5.095, 19.973], [9.105, 7.982, 21.386], [5.591, 2.605, 22.784], [2.073, 7.974, 25.047], [3.344, 0.96, 18.726], [7.804, 4.411, 17.78], [0.464, 1.1, 22.651], [9.079, 7.068, 23.24], [9.07, 9.638, 23.921], [2.084, 7.849, 21.258], [2.134, 9.653, 20.185], [5.673, 9.703, 15.726], [6.978, 9.678, 14.52], [7.992, 0.504, 14.873], [8.783, 4.381, 20.051], [2.311, 7.784, 15.764], [0.475, 3.814, 15.886], [2.113, 0.148, 16.276], [9.661, 2.68, 16.953], [9.468, 4.669, 15.29], [9.123, 1.483, 21.038], [0.911, 0.831, 18.707], [9.23, 9.442, 12.576], [7.464, 9.558, 17.817], [8.88, 3.094, 18.517], [3.684, 9.009, 17.92], [6.152, 4.911, 15.277], [7.855, 6.034, 15.844], [2.161, 2.573, 18.95], [4.233, 5.642, 15.705], [2.153, 7.675, 13.977], [3.766, 3.355, 18.683], [7.785, 1.767, 18.889], [7.868, 8.182, 14.904], [1.624, 5.264, 15.759], [0.362, 7.523, 13.454], [5.398, 7.183, 16.304], [2.177, 10.05, 17.863], [0.769, 8.783, 17.926], [5.703, 4.605, 19.813]]}, "structure_after_r2SCAN": {"cell_angstrom": [10.5, 10.5, 31.0], "elements": "Si O Si O O O O Si Si Si O Si Si O O O O O Si O O O Si Si O O Si O O Si Si O Si O O O O O Si O O Si O O O O O Si Si O O O O Si Si O O O O O O Si Si O O O O Si O Si O O O Hf Hf O Hf Hf O Hf Hf O O O O O O O O O Hf Hf Hf O O O O O O O Hf Hf Hf Hf O O O O Hf O O O Hf O O Hf O O O O O Hf O O O O O Hf O O O O Hf O Hf Hf Hf Hf O O O O O Hf O O W O O O W O O O O O O O W O O Ce W Ce W O O O O O O W O O", "tags": "111110010000110110011101010101100001001110000101001011000001110010111011222111211211211111222111121211121212111112122212112122121112111112111221111111111111111111111111111111", "positions_angstrom": [[6.344, 6.859, 9.808], [2.771, 9.216, 13.049], [1.818, 4.32, 10.715], [3.337, 1.496, 12.271], [7.23, 0.282, 10.052], [4.228, 0.771, 6.18], [3.615, 0.023, 8.534], [10.265, 6.275, 10.275], [8.544, 1.323, 6.296], [1.654, 8.799, 6.8], [7.317, 7.693, 6.277], [6.32, 3.353, 6.332], [7.974, 5.461, 11.822], [7.196, 3.02, 10.249], [10.498, 6.438, 8.721], [6.607, 5.948, 11.128], [9.044, 5.28, 10.622], [3.289, 8.769, 6.631], [4.272, 9.977, 7.149], [6.727, 8.346, 10.278], [0.632, 0.744, 12.38], [8.522, 6.689, 12.814], [1.027, 1.058, 6.011], [5.861, 3.076, 9.332], [3.034, 5.487, 8.197], [4.688, 2.244, 10.066], [7.544, 6.204, 6.92], [9.966, 7.725, 10.906], [8.376, 9.32, 8.16], [4.709, 1.378, 11.442], [7.406, 2.621, 11.825], [3.107, 3.1, 7.306], [0.102, 6.146, 7.141], [7.594, 2.522, 5.747], [7.888, 10.376, 5.88], [8.634, 1.6, 12.056], [9.104, 5.886, 6.612], [1.35, 9.315, 8.342], [1.836, 1.544, 11.669], [9.742, 0.162, 10.159], [1.033, 5.68, 11.069], [2.081, 4.222, 7.841], [1.308, 1.248, 7.617], [0.946, 4.78, 6.834], [2.177, 1.953, 5.233], [1.453, 3.117, 11.685], [8.712, 1.345, 7.94], [6.386, 9.733, 10.997], [7.343, 9.203, 6.88], [6.665, 4.953, 6.339], [5.992, 1.944, 12.309], [1.139, 9.95, 5.753], [4.893, 10.325, 11.011], [4.063, 5.481, 9.434], [8.544, 0.18, 9.064], [5.803, 9.532, 7.272], [6.145, 2.661, 7.81], [0.892, 7.412, 6.492], [7.179, 6.339, 8.498], [7.742, 4.043, 12.562], [1.397, 3.784, 9.235], [9.675, 0.39, 11.789], [2.012, 0.276, 8.728], [4.918, 3.121, 5.495], [3.362, 4.812, 10.731], [10.025, 1.533, 5.651], [1.883, 0.925, 10.172], [9.616, 7.909, 12.476], [5.345, 4.576, 9.131], [3.613, 2.255, 6.006], [4.73, 6.938, 9.585], [6.658, 9.622, 12.609], [2.303, 9.752, 23.675], [9.309, 8.081, 24.806], [0.57, 5.644, 23.197], [3.553, 6.006, 17.442], [9.305, 2.714, 22.566], [1.556, 6.884, 17.188], [9.319, 4.655, 23.703], [4.122, 5.417, 19.31], [5.838, 8.068, 21.062], [7.56, 6.836, 24.933], [7.572, 3.718, 22.18], [7.547, 1.173, 22.399], [5.807, 1.688, 24.38], [7.624, 7.212, 17.641], [7.58, 9.166, 21.309], [0.368, 3.158, 19.155], [1.921, 3.142, 17.032], [5.835, 1.688, 20.665], [4.05, 0.353, 24.212], [7.551, 0.352, 24.224], [5.807, 8.089, 24.799], [4.123, 9.031, 21.454], [4.082, 3.725, 22.15], [2.35, 4.368, 19.859], [1.204, 2.972, 14.413], [4.062, 9.275, 25.516], [5.649, 7.25, 19.205], [9.31, 1.685, 24.396], [0.572, 0.417, 20.459], [5.952, 8.716, 17.586], [4.162, 0.389, 20.434], [4.07, 5.647, 23.196], [3.984, 6.4, 21.18], [2.309, 1.689, 24.378], [7.539, 6.533, 21.195], [2.298, 7.182, 22.999], [7.476, 5.829, 19.219], [4.004, 1.168, 22.376], [0.572, 9.073, 21.517], [5.81, 9.845, 19.62], [2.32, 2.758, 22.583], [5.82, 4.661, 23.693], [9.465, 7.145, 19.38], [0.549, 0.351, 24.223], [5.8, 7.181, 22.993], [4.059, 6.834, 24.936], [9.47, 9.79, 19.659], [0.555, 9.271, 25.524], [3.437, 6.545, 13.406], [7.559, 0.591, 20.345], [7.549, 9.274, 25.524], [0.473, 5.288, 17.731], [2.319, 4.659, 23.694], [0.56, 6.83, 24.942], [10.029, 7.322, 16.449], [7.575, 5.645, 23.195], [0.548, 3.791, 22.035], [2.354, 1.883, 20.585], [1.969, 6.92, 19.28], [5.809, 9.754, 23.664], [9.284, 8.574, 17.883], [0.536, 6.464, 21.348], [0.498, 5.225, 19.737], [9.335, 8.1, 21.153], [5.826, 2.712, 22.548], [2.306, 8.084, 24.804], [3.569, 1.082, 18.499], [8.046, 4.555, 17.542], [0.683, 1.22, 22.41], [9.312, 7.178, 22.998], [9.303, 9.748, 23.678], [2.311, 7.976, 21.027], [2.353, 9.777, 19.958], [5.797, 9.89, 15.633], [7.108, 9.837, 14.438], [8.057, 0.735, 14.675], [9.008, 4.509, 19.807], [2.481, 7.978, 15.569], [0.725, 3.979, 15.688], [2.384, 0.302, 16.054], [9.899, 2.819, 16.725], [9.708, 4.785, 15.059], [9.347, 1.615, 20.785], [1.153, 0.972, 18.475], [9.245, 9.491, 12.546], [7.684, 9.705, 17.621], [9.113, 3.219, 18.285], [3.879, 9.11, 17.726], [6.381, 5.109, 15.019], [8.131, 6.182, 15.647], [2.403, 2.708, 18.738], [4.469, 5.787, 15.435], [2.234, 7.794, 13.806], [4.019, 3.461, 18.472], [8.01, 1.89, 18.622], [8.082, 8.406, 14.864], [1.838, 5.458, 15.51], [0.418, 7.564, 13.383], [5.587, 7.331, 16.089], [2.398, 10.18, 17.633], [0.971, 8.922, 17.692], [5.942, 4.722, 19.571]]}, "run_times": ["melt and quench of 2 cells with the learned potential PET-MAD, 64 runs (174 atoms): 2,205 to 5,605 s each on 4 vCPUs (AMD EPYC, Intel Xeon).", "r²SCAN relaxation, 128 runs (174 atoms): 479 to 16,549 s each on 16 vCPUs (AMD EPYC, Intel Xeon).", "HSE06 single point, 4 runs (174 atoms): 662 to 1,140 s each on 16 vCPUs (AMD EPYC, Intel Xeon)."]}